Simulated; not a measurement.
{"formula": "Na2CoV2O4F6·2H2O", "space_group": "P2_1/c", "property": "effective masses", "method": {"name": "r²SCAN+U without spin–orbit coupling or phonons, as the bare bands' conductivity masses, averaged over each edge's carriers at 300 K", "program": "The DFT code and BoltzTraP2 26.3.1"}, "notes": ["A carrier's mass is the harmonic mean over directions.", "The distance to the next band is the least at one k-point, among the states within 0.1 eV of the edge.", "A density-of-states mass is that of one band with both spins which would hold as many carriers.", "The moments are held in their order, which a real crystal may have lost at 300 K. Another order, even of nearly the same energy, can halve or double a heavy mass.", "Values are capped at 50 mₑ. A heavier mass is only rough, and the interpolation's noise can make it far too light.", "These masses can depend strongly on the U, and with the same U two codes differed by a quarter in one of our tests. Real carriers in such a crystal may hop as small polarons, which are left out.", "Coordinates of k are in the reciprocal axes of the conventional cell.", "The remaining notes are on the crystal's structure and ground state.", "In our tests on oxides, the gap in r²SCAN with a U missed measured ones by 0.5 eV on average, and was about as often too wide as too narrow.", "r²SCAN+U can choose the wrong magnetic order, or give one to a crystal that really has none."], "caution": "Some of these results are doubtful; see the notes after them.", "structure": {"cell": {"a": 8.241, "b": 5.223, "c": 10.24, "beta": 90.12}, "sites": [["Na", "4e", 0.4605, 0.0455, 0.8361], ["Co", "2a", 0, 0, 0], ["V", "4e", 0.2891, 0.5296, 0.9931], ["O", "4e", 0.048, 0.5514, 0.7017], ["O", "4e", 0.1431, 0.1754, 0.516], ["O", "4e", 0.2026, 0.6972, 0.4501], ["H", "4e", 0.0148, 0.718, 0.7361], ["H", "4e", 0.1625, 0.5379, 0.725], ["F", "4e", 0.3372, 0.0715, 0.3185], ["F", "4e", 0.3303, 0.6244, 0.1643], ["F", "4e", 0.4746, 0.2238, 0.5308]], "relaxed_in": "r²SCAN+U (U = 2.3 eV on Co and 1 eV on V)", "starting_structure": "a calculated one from the Materials Project"}, "values": {"electron_mass_mₑ": 7.1, "electron_masses_by_direction_mₑ": {"at 2° from the normal to the ab plane": 4.2, "at 2° from a": 8.1, "along b": 16}, "electron_density_of_states_mass_mₑ": 4.9, "effective_density_of_conduction_states_at_300_K_per_cm3": 2.8e+20, "conduction_bottom_at": "zone-boundary point k = (0.5, 0, 0)", "distance_to_the_next_conduction_band_of_its_spin_eV": 0.0, "distance_to_the_conduction_bottom_of_the_other_spin_eV": 0.02, "hole_mass_mₑ": 8.4, "hole_masses_by_direction_mₑ": {"along b": 3.0, "along a": 40, "along c": "over 50"}, "hole_density_of_states_mass_mₑ": 8.5, "effective_density_of_valence_states_at_300_K_per_cm3": 6.3e+20, "valence_top_at": "zone-boundary point k = (0.5, 0.5, 0)", "distance_to_the_next_valence_band_of_its_spin_eV": 0.0, "distance_to_the_valence_top_of_the_other_spin_eV": 0.38}, "ground_state": {"method": "r²SCAN+U", "program": "dft", "energy_above_hull_meV_per_atom": 0, "magnetic_order": "ferromagnetic", "kind_of_order_is_decided_in_this_method": false}, "notes_on_the_results": {"notes": ["Holes, whose edge lies at the zone-boundary point k = (0.5, 0.5, 0): 2.99 mₑ along b, 40.2 along a and 6900 along c, with a harmonic mean of 8.35. Their density-of-states mass, that of one band with both spins which would hold as many carriers as all their valleys do, is 8.53 mₑ. Two bands of one spin meet at the edge, to within 5 meV. The other spin's edge lies about 0.38 eV lower.", "The remaining notes are on the crystal's structure and ground state.", "The magnetic order is undecided, since the lowest states are too close to rank with confidence."], "on_the_method": {"known_error": "We have no test on magnets or on bands as narrow as its electrons' and holes', whose masses depend strongly on the functional and the U, and whose real carriers often hop as small polarons."}}, "run_times": {"this_property": ["r²SCAN+U single point with band energies, 9 runs (42 atoms, 96 k-points, spin-polarised): from 22 s (bands at 2 k-points) to 1.8 min (bands at 160 k-points) on 16 vCPUs (AMD EPYC), summing to 11 min.", "BoltzTraP2, band interpolation and Boltzmann transport (42 atoms, 22 bands, 372 irreducible k-points): 6 s on 4 vCPUs (Intel Xeon).", "Together these used 2.8 vCPU-hours."]}}